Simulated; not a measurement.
{"formula": "Tl2Se", "space_group": "P-3m1", "property": "orbital make-up of the electronic states", "method": {"name": "r²SCAN+rVV10, with Löwdin's projections of the states", "program": "our DFT code", "known_error": "In our tests on 61 crystals, our DFT code and VASP agreed within 0.05 eV on a centre and 1 point on a share nine times in ten, but another choice of orbitals often changes a share by 10 to 60% of itself, and typically moves a centre by 0.1 eV, or by 0.3 for an early metal's d and 0.7 for a metal's p."}, "notes": ["Our DFT code projects the states on free atoms' orbitals, made orthogonal by Löwdin's method, and our own script averages over energy, so counts and shares are approximate.", "A shell's centre is the mean energy of the middle 80% of its filled states, over all its element's atoms, and its marks are the means around their 10% and 90% points. Its count includes its share of the bonds, so a formally empty shell has one too.", "Energies are from the Fermi level, and states are counted down to −17 eV. A shell may have gaps between its marks, so its centre is a mean and needn't be a level. Weight in a distant band can pull a mark far out, and the centre too.", "Densities of states are of both spins, and are converged to about 5%, except beside narrow peaks and in dips. Those at the Fermi level are averaged over about 0.1 eV, so beside a steep edge they take in its tail.", "The rest of the states lies in shells that aren't named, such as most elements' outer s, or in no orbital, as between the atoms.", "These states are calculated without spin–orbit coupling, which would split Se 4p and Tl 6p."], "caution": "The crystal's structure or ground state is in some doubt; see the notes after the results.", "structure": {"cell": {"a": 4.455, "c": 5.495}, "sites": [["Tl", "2d", "1/3", "2/3", 0.2925], ["Se", "1a", 0, 0, 0]], "relaxed_in": "r²SCAN+rVV10", "starting_structure": "a calculated one, made by putting other elements into a structure from the Materials Project or the Crystallography Open Database and relaxing it with the learned potential PET-OMat"}, "values": {"filled_shells": {"Tl 6s": {"electrons_per_atom": 1.7, "centre_eV": -5.97, "lower_mark_eV": -7.7, "upper_mark_eV": -2.0}, "Tl 6p": {"electrons_per_atom": 1.2, "centre_eV": null, "lower_mark_eV": null, "upper_mark_eV": -1.8}, "Se 4p": {"electrons_per_atom": 4.5, "centre_eV": -3.08, "lower_mark_eV": -6.5, "upper_mark_eV": -1.6}}, "states_at_the_fermi_level_per_eV_per_atom": 0.033, "mean_states_per_eV_per_atom_in_ranges_from_the_fermi_level": {"−1.5 to 0 eV": 0.16, "−0.3 to 0 eV": 0.014, "0 to 0.3 eV": 0.093, "0 to 1.5 eV": 0.44}, "shares_at_the_fermi_level_percent": {"Tl 6p": 66, "Tl 6s": 14, "Se 4p": 12, "the rest": 8}, "states_at_the_fermi_level_per_eV_per_atom_of_its_element": {"Tl 6s": 0.007, "Tl 6p": 0.032, "Se 4p": 0.011}}, "ground_state": {"method": "r²SCAN+rVV10", "program": "our DFT code", "energy_above_hull_meV_per_atom": 15, "magnetic_order": "none"}, "notes_on_the_results": {"notes": ["Part of Tl 6p lies far down, among the s bands, which pull its lower mark down to −12.5 eV, and can pull its centre too, which comes out at −4.62 eV, so neither is given as a value.", "Within 1.5 eV of the Fermi level the density of states, per eV and atom and averaged over about 0.1 eV, is highest (0.72) at +1.35 eV. Within 1.5 eV of the Fermi level it is lowest (0.013) at −0.10 eV.", "The remaining notes are on the crystal's structure and ground state.", "The crystal's strongest bonds, judged by their lengths, formed layers before its relaxation, and now form a three-dimensional network.", "The crystal lies 15 meV per atom above another structure of this formula, one built by analogy with a form of Tl₂S, in space group P31m."]}, "run_times": {"this_property": ["Our DFT code, r²SCAN+rVV10 single point with density of states (3 atoms, 567 k-points, 3,468-point k-mesh for the density of states): 39 s on 4 vCPUs (Intel Xeon)."]}}